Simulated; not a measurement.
{"series": "Core levels after adsorption of CFx on Ru(0001), with a full layer of H in fcc hollows", "what_changes": "the number of F", "about": "These values are gathered from the members' own records, and the series may have further members that aren't given here. A pair of members is compared in the methods that have both. The methods disagree on it if two put it in opposite orders, each by more than any stated margin, and it's otherwise too close to tell if one is within that margin. Signs are counted likewise. A percentage is null where the mean size is within the margin. Agreement between methods doesn't show that they're right.", "quantities": [{"quantity": "C 1s binding energy from the Fermi level, in eV", "methods_and_checks": ["Plane-wave PAW DFT in VASP 6.6.1, as the difference of total energies with and without a core hole, corrected on a surface for the hole's periodic images. Each functional takes the same structure, which r²SCAN+rVV10 in our DFT code relaxed, mostly from a learned potential's proposal. Each element's binding energies are tied to one measured line, so the functionals' agreement on their size shows little, and it's their changes between members that test them. The runs have a frozen core, and on our test molecules r²SCAN's 2p shifts of Al, Si, P and S were on average 6 to 7% larger than all-electron PySCF's, by up to 0.6 eV, and some metals' were off by as large a share or more. A small shift whose initial- and final-state parts nearly cancel can be off by a larger one. A member with unlike atoms of an element gives the sort that its note names. Unless the quantity names an element, that atom can be of another element from one member to the next, as the one that binds comes first. Outside metals each face has its own zero, its vacuum level, so a change of binding energy between faces includes that of their potentials, and spectra wouldn't show it as it stands. Members can differ in their site and coverage, and their own records have the known errors."], "members": [{"member": "CF", "note": "1s of C in CF, bonded to F, and to 3 Ru of the surface; its sort is unchecked against measurements", "r²SCAN": 284.97, "RPBE": 285.02, "PBEsol": 285.23}, {"member": "CF2", "note": "1s of C in CF2, bonded to 2 F, and to 2 Ru of the surface; its sort is unchecked against measurements", "r²SCAN": 287.06, "RPBE": 287.05, "PBEsol": 287.25}, {"member": "CF3", "note": "1s of C in CF3, bonded to 3 F, and to Ru of the surface; its sort is unchecked against measurements", "r²SCAN": 289.31, "RPBE": 289.19, "PBEsol": 289.34}], "agreement": {"margin": 0.1, "all methods": {"on_each_member's_sign": {"agree": 3, "disagree": 0}, "on_each_pair's_order": {"agree": 3, "disagree": 0}}, "RPBE against r²SCAN": {"on_each_member's_sign": {"agree": 3, "disagree": 0}, "on_each_pair's_order": {"agree": 3, "disagree": 0}, "mean_difference": -0.0267, "mean_absolute_difference_as_percent_of_the_mean_size": 0.0, "mean_absolute_difference_in_changes_between_members_as_percent_of_their_mean_size": 3.9}, "PBEsol against r²SCAN": {"on_each_member's_sign": {"agree": 3, "disagree": 0}, "on_each_pair's_order": {"agree": 3, "disagree": 0}, "mean_difference": 0.16, "mean_absolute_difference_as_percent_of_the_mean_size": 0.1, "mean_absolute_difference_in_changes_between_members_as_percent_of_their_mean_size": 5.3}}}, {"quantity": "F 1s binding energy from the Fermi level, in eV", "methods_and_checks": ["Plane-wave PAW DFT in VASP 6.6.1, as the difference of total energies with and without a core hole, corrected on a surface for the hole's periodic images. Each functional takes the same structure, which r²SCAN+rVV10 in our DFT code relaxed, mostly from a learned potential's proposal. Each element's binding energies are tied to one measured line, so the functionals' agreement on their size shows little, and it's their changes between members that test them. The runs have a frozen core, and on our test molecules r²SCAN's 2p shifts of Al, Si, P and S were on average 6 to 7% larger than all-electron PySCF's, by up to 0.6 eV, and some metals' were off by as large a share or more. A small shift whose initial- and final-state parts nearly cancel can be off by a larger one. A member with unlike atoms of an element gives the sort that its note names. Unless the quantity names an element, that atom can be of another element from one member to the next, as the one that binds comes first. Outside metals each face has its own zero, its vacuum level, so a change of binding energy between faces includes that of their potentials, and spectra wouldn't show it as it stands. Members can differ in their site and coverage, and their own records have the known errors."], "members": [{"member": "CF", "note": "1s of F in CF, bonded to C; its sort is unchecked against measurements", "r²SCAN": 685.92, "RPBE": 685.97, "PBEsol": 686.02}, {"member": "CF2", "note": "1s of F in CF2, bonded to C; its sort is unchecked against measurements", "r²SCAN": 685.75, "RPBE": 685.75, "PBEsol": 685.84}, {"member": "CF3", "note": "1s of F in CF3, bonded to C; its sort is unchecked against measurements", "r²SCAN": 685.97, "RPBE": 685.95, "PBEsol": 686.01}], "agreement": {"margin": 0.1, "all methods": {"on_each_member's_sign": {"agree": 3, "disagree": 0}, "on_each_pair's_order": {"agree": 2, "disagree": 0, "too_close_to_tell": 1}}, "RPBE against r²SCAN": {"on_each_member's_sign": {"agree": 3, "disagree": 0}, "on_each_pair's_order": {"agree": 2, "disagree": 0, "too_close_to_tell": 1}, "mean_difference": 0.01, "mean_absolute_difference_as_percent_of_the_mean_size": 0.0, "mean_absolute_difference_in_changes_between_members_as_percent_of_their_mean_size": 31.8}, "PBEsol against r²SCAN": {"on_each_member's_sign": {"agree": 3, "disagree": 0}, "on_each_pair's_order": {"agree": 2, "disagree": 0, "too_close_to_tell": 1}, "mean_difference": 0.0767, "mean_absolute_difference_as_percent_of_the_mean_size": 0.0, "mean_absolute_difference_in_changes_between_members_as_percent_of_their_mean_size": 27.3}}}, {"quantity": "shift from the substrate's own line, of a surface atom that the species has changed, in eV", "methods_and_checks": ["Plane-wave PAW DFT in VASP 6.6.1, as the difference of total energies with and without a core hole, corrected on a surface for the hole's periodic images. Each functional takes the same structure, which r²SCAN+rVV10 in our DFT code relaxed, mostly from a learned potential's proposal. Each element's binding energies are tied to one measured line, so the functionals' agreement on their size shows little, and it's their changes between members that test them. The runs have a frozen core, and on our test molecules r²SCAN's 2p shifts of Al, Si, P and S were on average 6 to 7% larger than all-electron PySCF's, by up to 0.6 eV, and some metals' were off by as large a share or more. A small shift whose initial- and final-state parts nearly cancel can be off by a larger one. A member with unlike atoms of an element gives the sort that its note names. Unless the quantity names an element, that atom can be of another element from one member to the next, as the one that binds comes first. Outside metals each face has its own zero, its vacuum level, so a change of binding energy between faces includes that of their potentials, and spectra wouldn't show it as it stands. Members can differ in their site and coverage, and their own records have the known errors."], "members": [{"member": "CF", "note": "3d5/2 of surface Ru bonded to 2 H and 9 Ru, and to C of the species; its sort is unchecked against measurements", "r²SCAN": -0.2, "RPBE": -0.18, "PBEsol": -0.21}, {"member": "CF2", "note": "3d5/2 of surface Ru bonded to 2 H and 9 Ru, and to C of the species; its sort is unchecked against measurements", "r²SCAN": -0.12, "RPBE": -0.12, "PBEsol": -0.15}, {"member": "CF3", "note": "3d5/2 of surface Ru bonded to 3 H and 9 Ru, and to C of the species; its sort is unchecked against measurements", "r²SCAN": -0.05, "RPBE": -0.06, "PBEsol": -0.1}], "agreement": {"margin": 0.1, "all methods": {"on_each_member's_sign": {"agree": 2, "disagree": 0, "too_close_to_tell": 1}, "on_each_pair's_order": {"agree": 1, "disagree": 0, "too_close_to_tell": 2}}, "RPBE against r²SCAN": {"on_each_member's_sign": {"agree": 2, "disagree": 0, "too_close_to_tell": 1}, "on_each_pair's_order": {"agree": 1, "disagree": 0, "too_close_to_tell": 2}, "mean_difference": 0.00333, "mean_absolute_difference_as_percent_of_the_mean_size": 8.1, "mean_absolute_difference_in_changes_between_members_as_percent_of_their_mean_size": 20.0}, "PBEsol against r²SCAN": {"on_each_member's_sign": {"agree": 2, "disagree": 0, "too_close_to_tell": 1}, "on_each_pair's_order": {"agree": 1, "disagree": 0, "too_close_to_tell": 2}, "mean_difference": -0.03, "mean_absolute_difference_as_percent_of_the_mean_size": 24.3, "mean_absolute_difference_in_changes_between_members_as_percent_of_their_mean_size": 26.7}}}]}